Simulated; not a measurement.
{"series": "Fluorite oxides with 2 B on cation sites and 1 anion vacancy, in a cell of 32 formula units, stress-free", "what_changes": "the host", "about": "These values are gathered from the members' own records, and the series may have further members that aren't given here. A pair of members is compared in the methods that have both. The methods disagree on it if two put it in opposite orders, each by more than any stated margin, and it's otherwise too close to tell if one is within that margin. Signs are counted likewise. A percentage is null where the mean size is within the margin. Agreement between methods doesn't show that they're right.", "quantities": [{"quantity": "the monoclinic (P2₁/c) phase's energy over the polar phase's, in meV per formula unit", "methods_and_checks": ["DFT, from structures that the learned potential PET-MAD proposed. Each semilocal functional has its own relaxations, and any other method is a single point on those of r²SCAN+rVV10. The nearest checks against measurements follow, for r²SCAN+rVV10. The tetragonal phase's energy over the monoclinic's at 0 K, against the heats of that change in hot HfO2 and ZrO2: 28% too high on 2 values (mark 30%); the change is 98% off. This missed our marks. Whether the dopants with which one lab found a high remanent polarisation (Y, La, Sr, Ba, Nd, Sm and Er) favour polar over monoclinic HfO2, at 6.25%, more than those with a low one (Al, Ga, In, Mg, Co and Ni): 42 of 42 pairs go the right way. This met our marks. The order within either group wasn't tested. Which way HfO2's phases move with more Y, Sr, Ba, Mg or Ce, against experiment: 5 of 6 go the right way. This met our marks. The wrong one is Mg's."], "members": [{"member": "Hf0.5Zr0.5O2", "r²SCAN+rVV10": -41.8, "r²SCAN": -57.2, "PBEsol": -56.2, "LDA": -44.6, "HSE06": -69.4}, {"member": "HfO2", "r²SCAN+rVV10": -43.8, "r²SCAN": -60.0, "PBEsol": -60.2, "LDA": -50.5, "HSE06": -69.7}, {"member": "ZrO2", "r²SCAN+rVV10": -44.9, "r²SCAN": -61.6, "PBEsol": -62.6, "LDA": -50.0, "HSE06": -77.3}], "agreement": {"margin": 2.0, "all methods": {"on_each_member's_sign": {"agree": 3, "disagree": 0}, "on_each_pair's_order": {"agree": 1, "disagree": 0, "too_close_to_tell": 2}}, "r²SCAN against r²SCAN+rVV10": {"on_each_member's_sign": {"agree": 3, "disagree": 0}, "on_each_pair's_order": {"agree": 1, "disagree": 0, "too_close_to_tell": 2}, "mean_difference": -16.1, "mean_absolute_difference_as_percent_of_the_mean_size": 37.0, "mean_absolute_difference_in_changes_between_members_as_percent_of_their_mean_size": 41.9}, "PBEsol against r²SCAN+rVV10": {"on_each_member's_sign": {"agree": 3, "disagree": 0}, "on_each_pair's_order": {"agree": 1, "disagree": 0, "too_close_to_tell": 2}, "mean_difference": -16.2, "mean_absolute_difference_as_percent_of_the_mean_size": 37.2, "mean_absolute_difference_in_changes_between_members_as_percent_of_their_mean_size": 106.5}, "LDA against r²SCAN+rVV10": {"on_each_member's_sign": {"agree": 3, "disagree": 0}, "on_each_pair's_order": {"agree": 1, "disagree": 0, "too_close_to_tell": 2}, "mean_difference": -4.87, "mean_absolute_difference_as_percent_of_the_mean_size": 11.2, "mean_absolute_difference_in_changes_between_members_as_percent_of_their_mean_size": 125.8}, "HSE06 against r²SCAN+rVV10": {"on_each_member's_sign": {"agree": 3, "disagree": 0}, "on_each_pair's_order": {"agree": 1, "disagree": 0, "too_close_to_tell": 2}, "mean_difference": -28.6, "mean_absolute_difference_as_percent_of_the_mean_size": 65.8, "mean_absolute_difference_in_changes_between_members_as_percent_of_their_mean_size": 209.7}}}, {"quantity": "the tetragonal (P4₂/nmc) phase's energy over the polar phase's, in meV per formula unit", "methods_and_checks": ["DFT, from structures that the learned potential PET-MAD proposed. Each semilocal functional has its own relaxations, and any other method is a single point on those of r²SCAN+rVV10. The nearest checks against measurements follow, for r²SCAN+rVV10. The tetragonal phase's energy over the monoclinic's at 0 K, against the heats of that change in hot HfO2 and ZrO2: 28% too high on 2 values (mark 30%); the change is 98% off. This missed our marks. Whether the dopants with which one lab found a high remanent polarisation (Y, La, Sr, Ba, Nd, Sm and Er) favour polar over monoclinic HfO2, at 6.25%, more than those with a low one (Al, Ga, In, Mg, Co and Ni): 42 of 42 pairs go the right way. This met our marks. The order within either group wasn't tested. Which way HfO2's phases move with more Y, Sr, Ba, Mg or Ce, against experiment: 5 of 6 go the right way. This met our marks. The wrong one is Mg's."], "members": [{"member": "Hf0.5Zr0.5O2", "note": "Its own record lists a doubt. The cell that is listed as tetragonal is so only on average. It has distorted with the cell's own period, and only 27% of the Hf and Zr that could have eight bonds keep them. An undistorted tetragonal phase would lie higher.", "r²SCAN+rVV10": -10.1, "r²SCAN": -6.3, "PBEsol": -7.7, "LDA": -14.9, "HSE06": -8.7}, {"member": "HfO2", "note": "Its own record lists a doubt. The cell that is listed as tetragonal is so only on average. It has distorted with the cell's own period, and only 30% of the Hf and Zr that could have eight bonds keep them. An undistorted tetragonal phase would lie higher.", "r²SCAN+rVV10": 16.1, "r²SCAN": 17.8, "PBEsol": 15.1, "LDA": 10.6, "HSE06": 18.1}, {"member": "ZrO2", "note": "Its own record lists a doubt. The cell that is listed as tetragonal is so only on average. It has distorted with the cell's own period, and only 30% of the Hf and Zr that could have eight bonds keep them. An undistorted tetragonal phase would lie higher.", "r²SCAN+rVV10": -26.7, "r²SCAN": -23.8, "PBEsol": -23.1, "LDA": -33.9, "HSE06": -23.9}], "agreement": {"margin": 2.0, "all methods": {"on_each_member's_sign": {"agree": 3, "disagree": 0}, "on_each_pair's_order": {"agree": 3, "disagree": 0}}, "r²SCAN against r²SCAN+rVV10": {"on_each_member's_sign": {"agree": 3, "disagree": 0}, "on_each_pair's_order": {"agree": 3, "disagree": 0}, "mean_difference": 2.8, "mean_absolute_difference_as_percent_of_the_mean_size": 15.9, "mean_absolute_difference_in_changes_between_members_as_percent_of_their_mean_size": 4.9}, "PBEsol against r²SCAN+rVV10": {"on_each_member's_sign": {"agree": 3, "disagree": 0}, "on_each_pair's_order": {"agree": 3, "disagree": 0}, "mean_difference": 1.67, "mean_absolute_difference_as_percent_of_the_mean_size": 13.2, "mean_absolute_difference_in_changes_between_members_as_percent_of_their_mean_size": 10.7}, "LDA against r²SCAN+rVV10": {"on_each_member's_sign": {"agree": 3, "disagree": 0}, "on_each_pair's_order": {"agree": 3, "disagree": 0}, "mean_difference": -5.83, "mean_absolute_difference_as_percent_of_the_mean_size": 33.1, "mean_absolute_difference_in_changes_between_members_as_percent_of_their_mean_size": 5.6}, "HSE06 against r²SCAN+rVV10": {"on_each_member's_sign": {"agree": 3, "disagree": 0}, "on_each_pair's_order": {"agree": 3, "disagree": 0}, "mean_difference": 2.07, "mean_absolute_difference_as_percent_of_the_mean_size": 11.7, "mean_absolute_difference_in_changes_between_members_as_percent_of_their_mean_size": 3.3}}}, {"quantity": "the polar phase's gap, in eV", "methods_and_checks": ["DFT, from structures that the learned potential PET-MAD proposed. Each semilocal functional has its own relaxations, and any other method is a single point on those of r²SCAN+rVV10. The gap counts a defect's level. The nearest checks against measurements follow. The HSE06 gap, against a film of Hf0.5Zr0.5O2: 6% too high on 1 value (mark 10%). This met our marks."], "members": [{"member": "Hf0.5Zr0.5O2", "r²SCAN+rVV10": 4.24, "r²SCAN": 4.25, "PBEsol": 3.73, "LDA": 3.71, "HSE06": 5.36}, {"member": "HfO2", "r²SCAN+rVV10": 4.39, "r²SCAN": 4.47, "PBEsol": 3.96, "LDA": 3.9, "HSE06": 5.59}, {"member": "ZrO2", "r²SCAN+rVV10": 4.06, "r²SCAN": 4.12, "PBEsol": 3.66, "LDA": 3.63, "HSE06": 5.24}], "agreement": {"margin": 0.03, "all methods": {"on_each_member's_sign": {"agree": 3, "disagree": 0}, "on_each_pair's_order": {"agree": 3, "disagree": 0}}, "r²SCAN against r²SCAN+rVV10": {"on_each_member's_sign": {"agree": 3, "disagree": 0}, "on_each_pair's_order": {"agree": 3, "disagree": 0}, "mean_difference": 0.05, "mean_absolute_difference_as_percent_of_the_mean_size": 1.2, "mean_absolute_difference_in_changes_between_members_as_percent_of_their_mean_size": 21.2}, "PBEsol against r²SCAN+rVV10": {"on_each_member's_sign": {"agree": 3, "disagree": 0}, "on_each_pair's_order": {"agree": 3, "disagree": 0}, "mean_difference": -0.447, "mean_absolute_difference_as_percent_of_the_mean_size": 10.6, "mean_absolute_difference_in_changes_between_members_as_percent_of_their_mean_size": 33.3}, "LDA against r²SCAN+rVV10": {"on_each_member's_sign": {"agree": 3, "disagree": 0}, "on_each_pair's_order": {"agree": 3, "disagree": 0}, "mean_difference": -0.483, "mean_absolute_difference_as_percent_of_the_mean_size": 11.4, "mean_absolute_difference_in_changes_between_members_as_percent_of_their_mean_size": 30.3}, "HSE06 against r²SCAN+rVV10": {"on_each_member's_sign": {"agree": 3, "disagree": 0}, "on_each_pair's_order": {"agree": 3, "disagree": 0}, "mean_difference": 1.17, "mean_absolute_difference_as_percent_of_the_mean_size": 27.6, "mean_absolute_difference_in_changes_between_members_as_percent_of_their_mean_size": 24.2}}}, {"quantity": "the barrier to uniform reversal by the tetragonal structure, in meV per formula unit", "methods_and_checks": ["DFT, from structures that the learned potential PET-MAD proposed. Each semilocal functional has its own relaxations, and any other method is a single point on those of r²SCAN+rVV10. A barrier is its top over the starting state, so it leaves out the larger climb from any lower structure on the way. Barriers have no measured values. The nearest checks against measurements follow, for r²SCAN+rVV10. The steepest slope of a uniform reversal's energy against its polarisation, on the route where it's least, against the coercive fields along c of (111) HfO2 films with Ce, Y or Zr: 7.7 times as large on 5 values (mark 50%). This missed our marks. Films switch by nuclei and moving walls."], "members": [{"member": "Hf0.5Zr0.5O2", "r²SCAN+rVV10": 93.1, "r²SCAN": 91.0, "PBEsol": 87.8, "LDA": 85.8, "HSE06": 89.4}, {"member": "HfO2", "r²SCAN+rVV10": 82.4, "r²SCAN": 78.1, "PBEsol": 78.0, "LDA": 82.3, "HSE06": 76.3}, {"member": "ZrO2", "note": "Its own record lists a doubt. A force of 0.08 eV/Å is left in the top of the route by the tetragonal structure. In r²SCAN+rVV10 the band by the tetragonal structure turns sharply at its highest image, which thus wasn't climbing when the band ended. So that barrier is only that image's height, and may be no saddle's.", "r²SCAN+rVV10": 69.5, "r²SCAN": 66.4, "PBEsol": 65.1, "LDA": 61.3, "HSE06": 70.5}], "agreement": {"margin": 2.0, "all methods": {"on_each_member's_sign": {"agree": 3, "disagree": 0}, "on_each_pair's_order": {"agree": 3, "disagree": 0}}, "r²SCAN against r²SCAN+rVV10": {"on_each_member's_sign": {"agree": 3, "disagree": 0}, "on_each_pair's_order": {"agree": 3, "disagree": 0}, "mean_difference": -3.17, "mean_absolute_difference_as_percent_of_the_mean_size": 3.9, "mean_absolute_difference_in_changes_between_members_as_percent_of_their_mean_size": 9.3}, "PBEsol against r²SCAN+rVV10": {"on_each_member's_sign": {"agree": 3, "disagree": 0}, "on_each_pair's_order": {"agree": 3, "disagree": 0}, "mean_difference": -4.7, "mean_absolute_difference_as_percent_of_the_mean_size": 5.8, "mean_absolute_difference_in_changes_between_members_as_percent_of_their_mean_size": 3.8}, "LDA against r²SCAN+rVV10": {"on_each_member's_sign": {"agree": 3, "disagree": 0}, "on_each_pair's_order": {"agree": 3, "disagree": 0}, "mean_difference": -5.2, "mean_absolute_difference_as_percent_of_the_mean_size": 6.4, "mean_absolute_difference_in_changes_between_members_as_percent_of_their_mean_size": 34.3}, "HSE06 against r²SCAN+rVV10": {"on_each_member's_sign": {"agree": 3, "disagree": 0}, "on_each_pair's_order": {"agree": 3, "disagree": 0}, "mean_difference": -2.93, "mean_absolute_difference_as_percent_of_the_mean_size": 4.4, "mean_absolute_difference_in_changes_between_members_as_percent_of_their_mean_size": 30.1}}}, {"quantity": "the barrier to uniform reversal across the cation planes, in meV per formula unit", "methods_and_checks": ["DFT, from structures that the learned potential PET-MAD proposed. Each semilocal functional has its own relaxations, and any other method is a single point on those of r²SCAN+rVV10. A barrier is its top over the starting state, so it leaves out the larger climb from any lower structure on the way. Barriers have no measured values. The nearest checks against measurements follow, for r²SCAN+rVV10. The steepest slope of a uniform reversal's energy against its polarisation, on the route where it's least, against the coercive fields along c of (111) HfO2 films with Ce, Y or Zr: 7.7 times as large on 5 values (mark 50%). This missed our marks. Films switch by nuclei and moving walls."], "members": [{"member": "Hf0.5Zr0.5O2", "r²SCAN+rVV10": 227.8, "r²SCAN": 235.9, "PBEsol": 204.9, "LDA": 237.1, "HSE06": 257.6}, {"member": "HfO2", "r²SCAN+rVV10": 216.9, "r²SCAN": 228.3, "PBEsol": 216.8, "LDA": 217.2, "HSE06": 247.6}, {"member": "ZrO2", "note": "Its own record lists a doubt. In PBEsol the band across the cation planes settled on another way than in r²SCAN+rVV10, so its top (107.1 meV per formula unit) isn't counted as this route's barrier.", "r²SCAN+rVV10": 106.0, "r²SCAN": 115.1, "LDA": 106.1, "HSE06": 132.7}], "agreement": {"margin": 2.0, "all methods": {"on_each_member's_sign": {"agree": 3, "disagree": 0}, "on_each_pair's_order": {"agree": 2, "disagree": 1}}, "r²SCAN against r²SCAN+rVV10": {"on_each_member's_sign": {"agree": 3, "disagree": 0}, "on_each_pair's_order": {"agree": 3, "disagree": 0}, "mean_difference": 9.53, "mean_absolute_difference_as_percent_of_the_mean_size": 5.2, "mean_absolute_difference_in_changes_between_members_as_percent_of_their_mean_size": 2.7}, "LDA against r²SCAN+rVV10": {"on_each_member's_sign": {"agree": 3, "disagree": 0}, "on_each_pair's_order": {"agree": 3, "disagree": 0}, "mean_difference": 3.23, "mean_absolute_difference_as_percent_of_the_mean_size": 1.8, "mean_absolute_difference_in_changes_between_members_as_percent_of_their_mean_size": 7.6}, "HSE06 against r²SCAN+rVV10": {"on_each_member's_sign": {"agree": 3, "disagree": 0}, "on_each_pair's_order": {"agree": 3, "disagree": 0}, "mean_difference": 29.1, "mean_absolute_difference_as_percent_of_the_mean_size": 15.8, "mean_absolute_difference_in_changes_between_members_as_percent_of_their_mean_size": 3.3}, "PBEsol against r²SCAN+rVV10": {"on_each_member's_sign": {"agree": 2, "disagree": 0}, "on_each_pair's_order": {"agree": 0, "disagree": 1}, "mean_difference": -11.5, "mean_absolute_difference_as_percent_of_the_mean_size": 5.2, "mean_absolute_difference_in_changes_between_members_as_percent_of_their_mean_size": 209.2}}}, {"quantity": "the barrier on the lowest free path found, in meV per formula unit", "methods_and_checks": ["DFT, from structures that the learned potential PET-MAD proposed. Each semilocal functional has its own relaxations, and any other method is a single point on those of r²SCAN+rVV10. A barrier is its top over the starting state, so it leaves out the larger climb from any lower structure on the way. On a free path the rows of atoms needn't reverse in step, so its barrier depends on the cell's size. The main method is r²SCAN+rVV10. The other methods have only the saddle that is highest in the main one. Barriers have no measured values. The nearest checks against measurements follow, for r²SCAN+rVV10. The steepest slope of a uniform reversal's energy against its polarisation, on the route where it's least, against the coercive fields along c of (111) HfO2 films with Ce, Y or Zr: 7.7 times as large on 5 values (mark 50%). This missed our marks. Films switch by nuclei and moving walls."], "members": [{"member": "Hf0.5Zr0.5O2", "note": "Not every route had a reversed state to search towards.", "r²SCAN+rVV10": 69.3, "r²SCAN": 67.0, "PBEsol": 66.8, "LDA": 69.8, "HSE06": 65.9}, {"member": "HfO2", "r²SCAN+rVV10": 65.3, "r²SCAN": 64.8, "PBEsol": 63.9, "LDA": 67.7, "HSE06": 68.8}, {"member": "ZrO2", "note": "Not every route had a reversed state to search towards. Its own record lists a doubt. r²SCAN+rVV10 found no saddle near the free path's top, which was only relaxed across PET-MAD's path, and wasn't relaxed in other functionals.", "r²SCAN+rVV10": 61.7, "HSE06": 64.2}], "agreement": {"margin": 2.0, "all methods": {"on_each_member's_sign": {"agree": 3, "disagree": 0}, "on_each_pair's_order": {"agree": 1, "disagree": 1, "too_close_to_tell": 1}}, "HSE06 against r²SCAN+rVV10": {"on_each_member's_sign": {"agree": 3, "disagree": 0}, "on_each_pair's_order": {"agree": 1, "disagree": 1, "too_close_to_tell": 1}, "mean_difference": 0.867, "mean_absolute_difference_as_percent_of_the_mean_size": 4.8, "mean_absolute_difference_in_changes_between_members_as_percent_of_their_mean_size": 90.8}, "r²SCAN against r²SCAN+rVV10": {"on_each_member's_sign": {"agree": 2, "disagree": 0}, "on_each_pair's_order": {"agree": 1, "disagree": 0}, "mean_difference": -1.4, "mean_absolute_difference_as_percent_of_the_mean_size": 2.1, "mean_absolute_difference_in_changes_between_members_as_percent_of_their_mean_size": 45.0}, "PBEsol against r²SCAN+rVV10": {"on_each_member's_sign": {"agree": 2, "disagree": 0}, "on_each_pair's_order": {"agree": 1, "disagree": 0}, "mean_difference": -1.95, "mean_absolute_difference_as_percent_of_the_mean_size": 2.9, "mean_absolute_difference_in_changes_between_members_as_percent_of_their_mean_size": 27.5}, "LDA against r²SCAN+rVV10": {"on_each_member's_sign": {"agree": 2, "disagree": 0}, "on_each_pair's_order": {"agree": 1, "disagree": 0}, "mean_difference": 1.45, "mean_absolute_difference_as_percent_of_the_mean_size": 2.2, "mean_absolute_difference_in_changes_between_members_as_percent_of_their_mean_size": 47.5}}}, {"quantity": "the polarisation that reverses by the tetragonal structure, in μC/cm²", "methods_and_checks": ["DFT, from structures that the learned potential PET-MAD proposed. Each semilocal functional has its own relaxations, and any other method is a single point on those of r²SCAN+rVV10. The nearest checks against measurements follow, for r²SCAN+rVV10. The polarisation by the tetragonal route, against spontaneous ones inferred from Y-doped HfO2 films: 12% off on 3 values (mark 20%). This met our marks. That polarisation, against √3 times the remanent one of (111) HfO2 films with Ce, Y or Zr: 2.1 times as large on 5 values (mark 20%); the changes are 46% off; 2 of 2 go the right way. This missed our marks. A remanent value counts only the part of a film that is polar and switches."], "members": [{"member": "Hf0.5Zr0.5O2", "r²SCAN+rVV10": 45.9, "r²SCAN": 44.3, "PBEsol": 46.3, "LDA": 47.9}, {"member": "HfO2", "r²SCAN+rVV10": 48.3, "r²SCAN": 46.6, "PBEsol": 48.5, "LDA": 50.7}, {"member": "ZrO2", "r²SCAN+rVV10": 45.6, "r²SCAN": 44.3, "PBEsol": 46.3, "LDA": 47.4}], "agreement": {"margin": 0.3, "all methods": {"on_each_member's_sign": {"agree": 3, "disagree": 0}, "on_each_pair's_order": {"agree": 2, "disagree": 0, "too_close_to_tell": 1}}, "r²SCAN against r²SCAN+rVV10": {"on_each_member's_sign": {"agree": 3, "disagree": 0}, "on_each_pair's_order": {"agree": 2, "disagree": 0, "too_close_to_tell": 1}, "mean_difference": -1.53, "mean_absolute_difference_as_percent_of_the_mean_size": 3.3, "mean_absolute_difference_in_changes_between_members_as_percent_of_their_mean_size": 14.8}, "PBEsol against r²SCAN+rVV10": {"on_each_member's_sign": {"agree": 3, "disagree": 0}, "on_each_pair's_order": {"agree": 2, "disagree": 0, "too_close_to_tell": 1}, "mean_difference": 0.433, "mean_absolute_difference_as_percent_of_the_mean_size": 0.9, "mean_absolute_difference_in_changes_between_members_as_percent_of_their_mean_size": 18.5}, "LDA against r²SCAN+rVV10": {"on_each_member's_sign": {"agree": 3, "disagree": 0}, "on_each_pair's_order": {"agree": 2, "disagree": 0, "too_close_to_tell": 1}, "mean_difference": 2.07, "mean_absolute_difference_as_percent_of_the_mean_size": 4.4, "mean_absolute_difference_in_changes_between_members_as_percent_of_their_mean_size": 22.2}}}, {"quantity": "the polarisation that reverses across the cation planes, in μC/cm²", "methods_and_checks": ["DFT, from structures that the learned potential PET-MAD proposed. Each semilocal functional has its own relaxations, and any other method is a single point on those of r²SCAN+rVV10. The nearest checks against measurements follow, for r²SCAN+rVV10. The polarisation by the tetragonal route, against spontaneous ones inferred from Y-doped HfO2 films: 12% off on 3 values (mark 20%). This met our marks. That polarisation, against √3 times the remanent one of (111) HfO2 films with Ce, Y or Zr: 2.1 times as large on 5 values (mark 20%); the changes are 46% off; 2 of 2 go the right way. This missed our marks. A remanent value counts only the part of a film that is polar and switches."], "members": [{"member": "Hf0.5Zr0.5O2", "r²SCAN+rVV10": 74.8, "r²SCAN": 75.9, "PBEsol": 74.9, "LDA": 75.1}, {"member": "HfO2", "r²SCAN+rVV10": 72.7, "r²SCAN": 73.6, "PBEsol": 72.6, "LDA": 72.7}, {"member": "ZrO2", "r²SCAN+rVV10": 62.5, "r²SCAN": 63.3, "PBEsol": 62.5, "LDA": 63.0}], "agreement": {"margin": 0.3, "all methods": {"on_each_member's_sign": {"agree": 3, "disagree": 0}, "on_each_pair's_order": {"agree": 3, "disagree": 0}}, "r²SCAN against r²SCAN+rVV10": {"on_each_member's_sign": {"agree": 3, "disagree": 0}, "on_each_pair's_order": {"agree": 3, "disagree": 0}, "mean_difference": 0.933, "mean_absolute_difference_as_percent_of_the_mean_size": 1.3, "mean_absolute_difference_in_changes_between_members_as_percent_of_their_mean_size": 2.4}, "PBEsol against r²SCAN+rVV10": {"on_each_member's_sign": {"agree": 3, "disagree": 0}, "on_each_pair's_order": {"agree": 3, "disagree": 0}, "mean_difference": 0.0, "mean_absolute_difference_as_percent_of_the_mean_size": 0.1, "mean_absolute_difference_in_changes_between_members_as_percent_of_their_mean_size": 1.6}, "LDA against r²SCAN+rVV10": {"on_each_member's_sign": {"agree": 3, "disagree": 0}, "on_each_pair's_order": {"agree": 3, "disagree": 0}, "mean_difference": 0.267, "mean_absolute_difference_as_percent_of_the_mean_size": 0.4, "mean_absolute_difference_in_changes_between_members_as_percent_of_their_mean_size": 4.1}}}]}